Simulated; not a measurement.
{"formula": "CaAu4Sb", "space_group": "F-43m", "property": "electric field gradients and quadrupole couplings", "method": {"name": "r²SCAN", "program": "dft", "known_error": "These runs use's own PAW data, which differ from the ground state's."}, "notes": ["The gradients are for atoms at rest. Vzz is the tensor's principal value of largest size. A coupling is the size of eQVzz/h, for the isotope's tabulated quadrupole moment Q (Stone, IAEA, INDC(NDS)-0833, 2021).", "Spin–orbit coupling is left out, which can move the gradients at and beside Au and Sb. In our tests it moved some heavy elements' by next to nothing, and Bi's in Bi₂Se₃ by over half."], "values": {"sites": {"Ca": {"Vzz_1e21_V_per_m2": 0.0}, "Au": {"Vzz_1e21_V_per_m2": -26.4, "asymmetry": 0.0, "Vzz_axis": "along ⟨111⟩", "isotope": "197Au", "quadrupole_coupling_size_MHz": 349, "highest_NQR_line_MHz": 175}, "Sb": {"Vzz_1e21_V_per_m2": 0.0}}}, "structure": {"cell": {"a": 7.943}, "sites": [["Ca", "4a", 0, 0, 0], ["Au", "16e", 0.6253, 0.6253, 0.6253], ["Sb", "4c", 0.25, 0.25, 0.25]], "relaxed_in": "r²SCAN", "starting_structure": "a calculated one from the Alexandria database"}, "ground_state": {"method": "r²SCAN", "program": "dft", "energy_above_hull_meV_per_atom": 64, "magnetic_order": "none"}, "notes_on_the_results": {"notes": ["Among the atoms of Au, Vzz lies along 4 different directions.", "By Löwdin's projections in the DFT code, Au's d orbitals hold 9.73 electrons, and dxy + dx²−y² − (dxz + dyz)/2 − dz² is +0.02, with z along the axis of Vzz. These counts move charge from anions to cations, so they compare only between sites with like neighbours, and to about 0.03 electron. A positive imbalance makes Vzz more positive, but uneven p orbitals, which aren't counted, often outweigh it.", "The gradient at Au is less sure than the known error says. Those of linear gold(I) were 11 to 38% too small, and those of square-planar gold(III) up to 1.9 mm/s off, most of all where the measured one is near zero."]}, "run_times": {"this_property": ["r²SCAN single point with electric field gradients (6 atoms, 15×15×15 k-mesh): 43 s on 4 vCPUs (Intel Xeon).", "r²SCAN single point with electric field gradients on a coarser k-mesh as a check (6 atoms, 12×12×12 k-mesh): 21 s on 4 vCPUs (Intel Xeon).", "r²SCAN single point (6 atoms, 9×9×9 k-mesh): 10 s on 4 vCPUs (AMD EPYC).", "Together these used 4.9 vCPU-minutes."]}}